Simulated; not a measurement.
{"formula": "Rh3CuIn4", "space_group": "I4/mmm", "property": "electric field gradients and quadrupole couplings", "method": {"name": "r²SCAN", "program": "dft", "known_error": "In our tests on 74 crystals, 83 quadrupole couplings of various elements lay typically 10% from the measured ones, and within 25% four times in five, though small ones can be far off."}, "notes": ["The gradients are for atoms at rest. Vzz is the tensor's principal value of largest size. A coupling is the size of eQVzz/h, for the isotope's tabulated quadrupole moment Q (Stone, IAEA, INDC(NDS)-0833, 2021). A site's number counts its element's sites in the structure's order.", "Spin–orbit coupling is left out, which can move the gradients at and beside In. In our tests it moved some heavy elements' by next to nothing, and Bi's in Bi₂Se₃ by over half."], "caution": "Some of these results are doubtful; see the notes after them.", "values": {"sites": {"Rh1": {"Vzz_1e21_V_per_m2": -3.82, "asymmetry": 0.0}, "Rh2": {"Vzz_1e21_V_per_m2": 2.3, "asymmetry": 0.0}, "Cu": {"Vzz_1e21_V_per_m2": 2.52, "asymmetry": 0.0, "Vzz_axis": "along c", "isotope": "63Cu", "quadrupole_coupling_size_MHz": 13.4, "highest_NQR_line_MHz": 6.71}, "In": {"Vzz_1e21_V_per_m2": 6.14, "asymmetry": 0.29, "isotope": "115In", "quadrupole_coupling_size_MHz": 115, "highest_NQR_line_MHz": 19.0}}}, "structure": {"cell": {"a": 4.398, "c": 13.67}, "sites": [["Rh", "2a", 0, 0, 0], ["Rh", "4e", 0, 0, 0.2459], ["Cu", "2b", 0, 0, 0.5], ["In", "8g", 0, 0.5, 0.1258]], "relaxed_in": "r²SCAN", "starting_structure": "a calculated one from the Alexandria database"}, "ground_state": {"method": "r²SCAN", "program": "dft", "energy_above_hull_meV_per_atom": 77, "magnetic_order": "none"}, "notes_on_the_results": {"notes": ["By Löwdin's projections, Cu's d orbitals hold 9.78 electrons, and dxy + dx²−y² − (dxz + dyz)/2 − dz² is 0.00, with z along the axis of Vzz. These counts move charge from anions to cations, so they compare only between sites with like neighbours, and to about 0.03 electron. A positive imbalance makes Vzz more positive, but uneven p orbitals, which aren't counted, often outweigh it.", "At Rh1, Rh2 and In, a coarser mesh of k-points may change the gradient by up to a quarter, or by 0.04 × 10²¹ V/m² where it is small."]}, "run_times": {"this_property": ["r²SCAN single point with electric field gradients (8 atoms, 3,087 k-points): 14 s on 16 vCPUs (AMD EPYC).", "r²SCAN single point with electric field gradients (8 atoms, 1,600 k-points): 23 s on 4 vCPUs (AMD EPYC).", "r²SCAN single point (8 atoms, 800 k-points): 18 s on 4 vCPUs (AMD EPYC).", "Together these used 6.5 vCPU-minutes."]}}